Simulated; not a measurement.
{"formula": "La10Ge3Te3", "space_group": "P-62m", "property": "magnetic ordering temperature, exchange couplings and magnons", "method": {"name": "r²SCAN linear response, with a classical Monte Carlo", "program": "The DFT code and UppASD 6.0.2"}, "notes": ["The spins are turned slightly, with all the electrons free to relax, and the energy is mapped on E = −Σ J e·e over pairs of unit vectors, so a positive J favours parallel spins.", "The Curie–Weiss temperature is much rougher than an ordering temperature, and can have the wrong sign where couplings compete.", "A coupling's neighbours are the number of such pairs that an atom of its first site has, on average.", "An element's sites are numbered as they come in the structure.", "The values leave out spin–orbit coupling."], "caution": "Some of these results are doubtful; see the notes after them.", "values": {"curie_temperature_K": 80, "mean_field_temperature_K": 272, "curie_weiss_temperature_K": 272, "model_keeps_the_order": true, "magnon_bandwidth_meV": 348, "mean_spins_with_what_they_induce_μB": {"La3": 0.78}, "chief_couplings": [{"pair": "La3–La3", "distance_Å": 3.19, "neighbours": 1, "J_meV": 34.2}, {"pair": "La3–La3", "distance_Å": 3.4, "neighbours": 1, "J_meV": 31.8}, {"pair": "La3–La3", "distance_Å": 6.29, "neighbours": 3, "J_meV": 1.1}, {"pair": "La3–La3", "distance_Å": 6.4, "neighbours": 3, "J_meV": -0.6}, {"pair": "La3–La3", "distance_Å": 6.59, "neighbours": 2, "J_meV": 4.5}, {"pair": "La3–La3", "distance_Å": 9.77, "neighbours": 1, "J_meV": -3.5}, {"pair": "La3–La3", "distance_Å": 9.98, "neighbours": 1, "J_meV": -5.2}, {"pair": "La3–La3", "distance_Å": 9.98, "neighbours": 6, "J_meV": 0.5}]}, "structure": {"cell": {"a": 9.386, "c": 6.586}, "sites": [["La", "3f", 0.254, 0, 0], ["La", "3g", 0.7456, 0, 0.5], ["La", "4h", "1/3", "2/3", 0.2419], ["Ge", "3f", 0.6215, 0, 0], ["Te", "3g", 0.3859, 0, 0.5]], "relaxed_in": "r²SCAN", "starting_structure": "a calculated one from the Alexandria database"}, "ground_state": {"method": "r²SCAN", "program": "dft", "energy_above_hull_meV_per_atom": 79, "magnetic_order": "ferromagnetic"}, "notes_on_the_results": {"notes": ["No d or f shell in it has a moment of over 0.25 μB, so the model takes the atoms with the largest moments for its spins. Such moments needn't act as rigid spins, so its temperatures may be far off.", "In this calculation it is a metal. The moments on La1 (0.25 μB) and La2 (0.11 μB) count as induced, and not as spins. Induced moments are by Hirshfeld's partitioning.", "All of one atom's couplings add up to: La3 +70.3 meV. The model fades them out between 12 and 24 Å, and each sum is of the faded ones, though the chief couplings are given whole.", "In the model this order is stable against every small turn, so no spiral, canting or other order lies lower. But the DFT code, with all the couplings that its k-mesh gives and none faded out, warned that the order is unstable. So it is doubtful that the order holds, though the model keeps it.", "Moments this small change their size as they turn, which the model leaves out, so the temperatures may be wrong by a factor of two or more.", "The magnons are from linear spin-wave theory without anisotropy, and the stiffness D of ħω = Dq² is 140 meV Å², the geometric mean of three principal values that run from 120 to 200. That is an exchange stiffness A of 0.35 pJ/m. But the long waves depend too much on distant couplings for that to be given as a value. The higher magnons would be broadened by the electrons' spin flips. The model holds these small moments at a fixed size, so its magnons may be far off.", "The response is on a k-mesh of 216 points, with a smearing of 0.1 eV.", "A metal's distant couplings converge slowly. In our test on 142 metals of up to 16 atoms, by the force theorem, a k-mesh 1.5 times as fine, with the couplings faded out by 36 Å, changed the mean-field temperature by a median 1%. It changed those stiffnesses and magnon speeds that we would give as values by a median 3%, and one in ten by over 14%, and it reversed the order's stability against small turns in 9 of the metals.", "The remaining notes are on the crystal's structure and ground state.", "DFT often gives a metal weak moments that the real one lacks, so this one's may not be real."]}, "run_times": {"this_property": ["r²SCAN single point (16 atoms, 36 k-points, spin-polarised, light settings): 78 s on 4 vCPUs (Intel Xeon).", "r²SCAN single point with exchange couplings (16 atoms, 216 k-points, spin-polarised): 18 min on 60 vCPUs (Intel Xeon).", "UppASD, classical Heisenberg Monte Carlo temperature scan with the model's ground state and spin waves (4 spins and 910 couplings per cell, supercells of some thousands of spins): 9.2 min on 2 vCPUs (AMD EPYC).", "Together these used 19 vCPU-hours."]}}